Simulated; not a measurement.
{"material": "amorphous SiO₂/largely crystalline HfO₂ with an oxide layer of Na", "family": "dipole layers between amorphous silica and largely crystalline hafnia", "design": {"dopant": "Na", "codopant": null, "share": 50}, "added_cations_1e14_per_cm2": {"Na": 7.26}, "method": "Learned potentials made this structure. NEP89 quenched the two films, and PET-MAD relaxed them, and then, with every mass set to 25 u, melted the middle of the stack at 5000 K, held it at 3200 K for 4.5 ps, cooled it to 1400 K in 9 ps and then to 100 K, and relaxed it. r²SCAN at 500 eV (PAW, Γ point, dipole correction) then relaxed it for up to 12 steps, towards 0.12 eV/Å. Atoms tagged 0 stayed where the potentials put them, and those tagged 2 moved as one body. The undoped stacks' and crystalline oxides' values were calculated beforehand in the DFT code, with the same PAW files. A threshold shift is the vacuum step of a blank, which is the same stack with a layer of HfO₂, less this stack's.", "check_against_measurements": "This method missed its check: for six elements, differences between mean shifts were 0.32 V off, where 0.25 was allowed and predicting no change gives 0.44. That supports a large change's direction, and not its size. The other quantities are unchecked. No measured shift was compared for Na.", "limits": "There is no silicon channel, gate metal or fixed charge, and the layer was put at the interface by hand. The potentials have no explicit long-range electrostatics. PET-MAD's energies favour large dipoles more than r²SCAN's do, so it probably exaggerates differences between layers. The slab's free faces can set its gap. The melt's height is fixed by an assumed volume for each oxide, which the added thickness mostly repeats.", "note": "This is one small glass. Its step scatters from glass to glass by 0.6 to 1.2 V, depending on the layer, so only the mean of many is a prediction. A state's shares are as the DFT code divides it among the atoms, and another division would give other shares.", "zero_of_the_shifts": "The blank only adds HfO₂ to HfO₂, which should shift nothing, yet its vacuum step lies 0.26 ± 0.05 V from that of the stack with no layer, for an unknown cause. So the zero of these shifts is unsure by about that much, and those from the blank were mostly more negative than the measured ones.", "threshold_shift_of_all_cells_V": {"mean": -1.595, "standard_error": 0.097, "cells": 127, "mean_from_the_stack_with_no_layer": -1.33}, "r2SCAN": {"vacuum_step_hafnia_less_silica_eV": 1.478, "slab_gap_eV": 2.209, "highest_filled_state_shares": {"O": 0.92, "Si": 0.0, "Hf": 0.05, "Na": 0.03}, "lowest_empty_state_shares": {"O": 0.65, "Si": 0.31, "Hf": 0.0, "Na": 0.04}, "threshold_shift_V": -2.454, "largest_force_left_eV_per_angstrom": 0.112, "dopants": {"Na": {"effective_coordination_number": 3.91, "oxygen_bond_angstrom": 2.352, "share_of_its_oxygens_on_Si": 0.52, "share_of_its_oxygens_on_Hf": 0.6}}, "Si_O_Si_bridges": 44, "oxygens_on_one_Si": 8, "O_O_bonds": 0}, "structure_from_the_learned_potentials": {"cell_angstrom": [10.5, 10.5, 28.0], "elements": "O O O O O O Si O Si Si Si O O O O O Si Si Si O O O O O O Si Si Si O O O Si O O O O Si O O O O Si O O O O Si Si O O Si Si O O Si O O O O O Si Si Si Si O O O Si O O O Si O O Hf O O Hf O Hf O O O Hf O Hf O O O O Hf O Hf Hf Hf Hf O O O O O O Hf O O O Hf O Hf O O O O Hf O O Hf Hf O O O Hf O O Hf O Hf O O O Hf Hf O O O Hf Hf O O O O Hf O O O Na Na O O Na Na Na O Na Na Na", "tags": "101110011011010001010010011000100001011110010000100011110011111001010101211122122221221112212111211211222111121122221212211221122111221221112221111111111111", "positions_angstrom": [[7.782, 2.675, 9.677], [5.072, 6.774, 6.417], [5.606, 6.031, 9.805], [7.878, 4.455, 11.57], [1.342, 8.319, 11.77], [7.881, 7.636, 6.08], [1.552, 8.604, 6.423], [3.293, 6.633, 10.733], [4.045, 5.537, 9.792], [4.148, 9.952, 6.255], [8.289, 0.169, 11.662], [1.674, 6.11, 12.828], [2.979, 3.093, 6.324], [3.536, 2.205, 12.356], [3.766, 5.393, 8.147], [9.77, 1.144, 8.512], [4.413, 2.364, 6.556], [5.71, 9.055, 12.276], [8.202, 1.289, 8.916], [3.925, 4.079, 10.468], [1.189, 4.68, 7.906], [5.832, 3.13, 6.248], [1.86, 0.268, 12.147], [2.469, 7.542, 7.287], [9.342, 5.638, 5.359], [1.77, 6.791, 11.372], [3.427, 0.684, 11.828], [9.357, 4.074, 5.806], [6.7, 7.83, 8.272], [0.802, 9.751, 7.286], [1.009, 6.478, 9.941], [0.252, 5.694, 8.767], [4.373, 0.968, 5.708], [9.897, 6.681, 7.767], [2.63, 5.498, 5.824], [7.889, 6.854, 10.392], [3.447, 0.871, 8.709], [8.29, 1.768, 12.071], [0.669, 9.886, 9.859], [5.9, 2.746, 11.538], [9.693, 6.257, 12.177], [7.42, 2.819, 6.528], [1.883, 1.278, 8.526], [4.63, 4.586, 13.037], [0.444, 3.66, 5.718], [4.423, 2.023, 8.144], [1.805, 4.212, 6.45], [0.62, 0.262, 8.525], [7.153, 9.899, 12.506], [3.784, 10.035, 7.848], [9.432, 7.019, 6.227], [6.34, 7.835, 6.694], [4.498, 10.163, 12.478], [9.57, 4.978, 9.686], [6.478, 7.419, 9.831], [8.446, 7.1, 14.467], [8.34, 2.939, 5.12], [7.462, 1.465, 7.461], [5.825, 8.6, 10.679], [3.722, 0.594, 10.247], [4.474, 3.496, 11.938], [8.854, 5.674, 11.005], [7.629, 6.429, 15.704], [3.541, 6.37, 6.872], [8.438, 3.956, 7.204], [7.937, 0.127, 10.034], [2.795, 9.296, 5.55], [7.456, 2.916, 11.27], [5.598, 9.187, 6.13], [9.766, 10.072, 12.023], [0.24, 7.899, 5.683], [0.77, 9.772, 11.452], [7.886, 3.022, 20.862], [6.495, 1.195, 19.126], [2.631, 6.635, 18.691], [9.109, 2.984, 17.304], [7.886, 10.023, 20.863], [4.048, 1.268, 21.359], [0.181, 1.542, 15.524], [1.382, 6.517, 22.454], [7.93, 1.27, 22.819], [10.414, 6.519, 21.06], [10.413, 3.019, 21.062], [7.592, 2.943, 18.659], [2.677, 4.768, 22.83], [1.382, 3.017, 22.455], [0.868, 6.342, 17.705], [1.09, 9.942, 17.132], [9.008, 1.184, 19.168], [7.929, 4.77, 22.818], [6.637, 3.017, 22.449], [3.876, 8.302, 19.229], [9.3, 4.768, 21.347], [10.164, 4.759, 17.295], [7.661, 6.436, 18.845], [7.724, 9.989, 18.714], [0.236, 1.268, 22.875], [1.242, 3.655, 17.526], [3.775, 2.625, 17.051], [5.49, 1.267, 22.88], [6.512, 2.534, 16.98], [3.804, 6.823, 17.093], [1.383, 10.017, 22.455], [0.236, 4.769, 22.876], [2.636, 6.521, 20.873], [8.724, 6.48, 17.018], [5.164, 1.192, 17.589], [9.172, 4.89, 19.182], [2.676, 2.943, 18.676], [10.412, 10.017, 21.064], [1.372, 8.342, 18.973], [3.853, 1.22, 19.25], [5.16, 10.018, 21.067], [6.636, 6.516, 22.448], [2.677, 1.271, 22.832], [5.489, 8.266, 22.88], [5.085, 8.352, 17.472], [9.3, 1.268, 21.347], [0.402, 7.939, 15.386], [2.635, 3.022, 20.872], [7.887, 6.521, 20.862], [10.476, 8.274, 17.453], [3.843, 10.002, 17.205], [2.677, 8.27, 22.829], [4.049, 8.267, 21.358], [6.362, 10.053, 17.096], [10.41, 6.512, 14.123], [5.49, 4.767, 22.88], [7.929, 8.269, 22.817], [1.342, 1.322, 18.761], [2.438, 10.062, 18.704], [10.319, 1.154, 17.354], [0.235, 8.266, 22.877], [5.161, 3.017, 21.067], [7.115, 4.982, 15.349], [6.637, 10.016, 22.449], [9.3, 8.267, 21.347], [10.372, 4.931, 15.246], [6.532, 8.155, 18.891], [9.096, 8.229, 19.146], [5.161, 6.517, 21.066], [4.048, 4.767, 21.359], [2.635, 10.024, 20.873], [3.449, 4.796, 19.196], [5.558, 7.847, 13.245], [1.778, 3.096, 15.328], [5.265, 4.526, 16.748], [6.443, 7.399, 16.246], [9.066, 9.931, 17.15], [6.554, 5.766, 13.233], [3.797, 6.513, 13.807], [7.539, 9.27, 15.161], [6.614, 4.794, 18.651], [1.121, 10.11, 14.867], [8.185, 3.015, 15.268], [7.261, 4.784, 8.834]]}, "structure_after_r2SCAN": {"cell_angstrom": [10.5, 10.5, 28.0], "elements": "O O O O O O Si O Si Si Si O O O O O Si Si Si O O O O O O Si Si Si O O O Si O O O O Si O O O O Si O O O O Si Si O O Si Si O O Si O O O O O Si Si Si Si O O O Si O O O Si O O Hf O O Hf O Hf O O O Hf O Hf O O O O Hf O Hf Hf Hf Hf O O O O O O Hf O O O Hf O Hf O O O O Hf O O Hf Hf O O O Hf O O Hf O Hf O O O Hf Hf O O O Hf Hf O O O O Hf O O O Na Na O O Na Na Na O Na Na Na", "tags": "101110011011010001010010011000100001011110010000100011110011111001010101211122122221221112212111211211222111121122221212211221122111221221112221111111111111", "positions_angstrom": [[7.795, 2.659, 9.692], [5.072, 6.774, 6.417], [5.693, 5.983, 9.772], [7.944, 4.449, 11.548], [1.381, 8.274, 11.762], [7.881, 7.636, 6.08], [1.552, 8.604, 6.423], [3.39, 6.807, 10.504], [4.11, 5.565, 9.769], [4.148, 9.952, 6.255], [8.294, 0.127, 11.64], [2.005, 5.9, 12.515], [2.979, 3.093, 6.324], [3.568, 2.182, 12.34], [3.766, 5.393, 8.147], [9.77, 1.144, 8.512], [4.413, 2.364, 6.556], [5.722, 9.003, 12.301], [8.202, 1.289, 8.916], [3.938, 4.153, 10.526], [1.189, 4.68, 7.906], [5.832, 3.13, 6.248], [1.902, 0.242, 12.042], [2.469, 7.542, 7.287], [9.342, 5.638, 5.359], [1.892, 6.812, 11.215], [3.463, 0.662, 11.801], [9.357, 4.074, 5.806], [6.7, 7.83, 8.272], [0.802, 9.751, 7.286], [1.084, 6.536, 9.811], [0.252, 5.694, 8.767], [4.373, 0.968, 5.708], [9.897, 6.681, 7.767], [2.63, 5.498, 5.824], [7.961, 6.84, 10.404], [3.447, 0.871, 8.709], [8.292, 1.725, 12.071], [0.685, 9.846, 9.829], [5.918, 2.785, 11.526], [10.035, 6.126, 11.935], [7.42, 2.819, 6.528], [1.883, 1.278, 8.526], [4.639, 4.514, 13.148], [0.444, 3.66, 5.718], [4.423, 2.023, 8.144], [1.805, 4.212, 6.45], [0.62, 0.262, 8.525], [7.179, 9.834, 12.482], [3.784, 10.035, 7.848], [9.432, 7.019, 6.227], [6.34, 7.835, 6.694], [4.51, 10.125, 12.463], [9.582, 4.934, 9.615], [6.536, 7.388, 9.842], [8.98, 6.649, 14.193], [8.34, 2.939, 5.12], [7.462, 1.465, 7.461], [5.859, 8.546, 10.697], [3.794, 0.602, 10.226], [4.491, 3.508, 11.975], [8.939, 5.634, 10.972], [8.231, 5.76, 15.332], [3.541, 6.37, 6.872], [8.438, 3.956, 7.204], [7.934, 0.109, 10.009], [2.795, 9.296, 5.55], [7.481, 2.914, 11.298], [5.598, 9.187, 6.13], [9.776, 10.031, 11.966], [0.24, 7.899, 5.683], [0.792, 9.729, 11.429], [8.641, 2.344, 20.424], [7.225, 0.534, 18.68], [3.317, 5.97, 18.268], [9.816, 2.307, 16.828], [8.64, 9.345, 20.425], [4.802, 0.59, 20.921], [0.99, 0.838, 15.097], [2.137, 5.839, 22.016], [8.685, 0.592, 22.382], [11.169, 5.841, 20.623], [11.168, 2.341, 20.625], [8.328, 2.267, 18.226], [3.432, 4.09, 22.393], [2.137, 2.339, 22.017], [1.53, 5.675, 17.331], [1.792, 9.279, 16.789], [9.744, 0.522, 18.722], [8.684, 4.092, 22.38], [7.392, 2.339, 22.011], [4.611, 7.616, 18.786], [10.054, 4.09, 20.909], [10.863, 4.076, 16.875], [8.335, 5.738, 18.448], [8.44, 9.324, 18.294], [0.991, 0.59, 22.437], [1.948, 2.985, 17.092], [4.476, 1.948, 16.589], [6.245, 0.589, 22.442], [7.236, 1.868, 16.528], [4.334, 6.285, 16.572], [2.138, 9.339, 22.017], [0.99, 4.091, 22.439], [3.391, 5.843, 20.435], [9.334, 5.767, 16.603], [5.886, 0.535, 17.142], [9.869, 4.187, 18.736], [3.408, 2.287, 18.232], [11.167, 9.339, 20.626], [2.103, 7.678, 18.604], [4.594, 0.564, 18.802], [5.915, 9.34, 20.63], [7.391, 5.838, 22.01], [3.432, 0.593, 22.394], [6.244, 7.588, 22.442], [5.746, 7.714, 17.042], [10.055, 0.59, 20.909], [1.137, 7.311, 15.063], [3.39, 2.344, 20.434], [8.642, 5.844, 20.424], [11.192, 7.627, 17.133], [4.525, 9.363, 16.752], [3.432, 7.592, 22.391], [4.804, 7.589, 20.92], [7.056, 9.372, 16.676], [10.897, 5.994, 13.86], [6.244, 4.089, 22.442], [8.684, 7.591, 22.379], [2.079, 0.678, 18.341], [3.167, 9.417, 18.304], [11.063, 0.51, 16.928], [0.99, 7.588, 22.439], [5.916, 2.34, 20.63], [7.752, 4.354, 14.798], [7.392, 9.338, 22.011], [10.055, 7.59, 20.909], [10.988, 4.32, 14.827], [7.252, 7.47, 18.415], [9.809, 7.555, 18.723], [5.916, 5.839, 20.628], [4.802, 4.089, 20.921], [3.39, 9.346, 20.435], [4.184, 4.141, 18.715], [5.534, 7.8, 13.271], [2.529, 2.486, 14.886], [5.94, 3.833, 16.294], [6.969, 6.642, 15.813], [9.772, 9.274, 16.726], [6.504, 5.73, 13.298], [3.827, 6.342, 14.274], [8.299, 8.713, 14.916], [7.302, 4.102, 18.213], [2.084, 9.426, 14.608], [8.802, 2.394, 14.821], [7.328, 4.753, 8.885]]}, "run_times": ["melt and quench of 2 cells with the learned potential PET-MAD, 64 runs (156 atoms): 2,113 to 5,849 s each on 4 vCPUs (AMD EPYC, Intel Xeon).", "r²SCAN relaxation, 127 runs (156 atoms): 108 to 734 s each on 16 vCPUs (AMD EPYC, Intel Xeon).", "HSE06 single point, 4 runs (156 atoms): 373 to 751 s each on 16 vCPUs (AMD EPYC, Intel Xeon)."]}